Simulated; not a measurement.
{"formula": "AsI3", "space_group": "R-3", "property": "refractive index and optical absorption", "method": {"name": "r²SCAN+rVV10 by independent particles, moved to HSE06's gap, without excitons, local fields, phonons or spin–orbit coupling", "program": "dft", "known_error": "In our tests on three crystals of molecules or rare-gas atoms the refractive index was 6 to 9% too high, partly because their relaxed cells are denser than the measured ones."}, "notes": ["Local fields, which are strong in a molecule or a molecular ion, would lower the index most along its bonds, and can halve the birefringence.", "The onsets rest on HSE06's gap, which is too narrow in such crystals, and leave out excitons, which lower a real edge and so take back much of that error, or reverse it. In our two tests, that gap lay 0.3 and 0.4 eV above the measured edge of absorption.", "Coordinates of k are in the reciprocal axes of the conventional cell.", "The remaining notes are on the crystal's structure and ground state.", "In a crystal of molecules, the gap in r²SCAN+rVV10 was typically 35 to 45% narrower than by G₀W₀ in our tests.", "With spin–orbit coupling a gap in r²SCAN+rVV10 is usually too narrow, so it needn't be nearer the real one than the gap without."], "caution": "Some of these results are doubtful; see the notes after them.", "structure": {"cell": {"a": 7.156, "c": 20.42}, "sites": [["As", "6c", 0, 0, 0.1825], ["I", "18f", 0.0055, 0.325, 0.7495]], "relaxed_in": "r²SCAN+rVV10", "starting_structure": "a measured one from the Crystallography Open Database"}, "values": {"refractive_index_at_long_wavelengths": 2.8, "electronic_permittivity": 7.82, "refractive_index_at_589_nm": 3.21, "refractive_index_at_589_nm_by_polarisation": {"across c": 3.28, "along c": 3.08}, "birefringence_at_long_wavelengths": 0.129, "birefringence_at_589_nm": 0.203, "abbe_number": 4.5, "onset_of_direct_absorption_at_1_per_μm_eV": 2.88, "onset_above_band_gap_eV": 0.06, "onset_of_direct_absorption_at_10_per_μm_eV": 2.92, "direct_absorption_at_589_nm_per_μm": 0, "efficiency_of_an_ideal_solar_cell_0.5_μm_thick_by_direct_absorption_percent": 5.9}, "measured": ["Measured: electronic permittivity 4.8 (in the basal plane).", "Measured: refractive index 2.59 (hexagonal, at 589 nm, in the basal plane, approximate).", "Measured: refractive index 2.23 (hexagonal, at 589 nm, along c, approximate).", "Measured: refractive index 2.59 (D0_5 type, single crystal, in the basal plane).", "Measured: refractive index 2.23 (D0_5 type, single crystal, along c)."], "ground_state": {"method": "r²SCAN+rVV10", "program": "dft", "energy_above_hull_meV_per_atom": 0, "magnetic_order": "none"}, "notes_on_the_results": {"notes": ["Every transition is moved up by 0.50 eV, which makes the least direct gap 2.88 eV, as in HSE06. The band gap in HSE06 is 2.83 eV, and without phonons nothing is absorbed between the two.", "The transition across r²SCAN+rVV10's least direct gap, at a point near k = (0.26, −0.11, 0.33), is allowed: its Kane energy 2|p|²/m is 1.51 eV, as a mean over polarisations (1.8 across c and 1.0 along c).", "Up to 10 eV, the mean ε₂, smoothed by 0.1 eV, has a peak of 18 at 3.3 eV.", "Sunlight (AM1.5G) offers 2.9 mA/cm² above the band gap of 2.83 eV, of which a film 500 nm thick on a mirror, with no reflection at its front, absorbs 2.5 by direct transitions. With only the radiative loss of a perfect absorber with that gap, a film's efficiency would be 5.9%.", "Spin–orbit coupling, which is left out, narrows the least direct gap by 0.25 eV, and may move the onsets by as much. The Abbe number would be lower, with the edge so near to blue light. A solar cell's efficiency could be far from this one.", "The remaining notes are on the crystal's structure and ground state.", "Its volume ends 6% smaller than in the measured structure from which it began. The calculation leaves out thermal and zero-point expansion."]}, "run_times": {"this_property": ["HSE06 single point with band energies (8 atoms, 50 k-points, bands at 5 k-points): 25 s on 16 vCPUs (AMD EPYC).", "r²SCAN+rVV10 single point with independent-particle optics (8 atoms, 4×4×4 k-mesh, 118 bands, k·p interpolation between the k-points): 38 s on 4 vCPUs (AMD EPYC).", "r²SCAN+rVV10 single point with independent-particle optics (8 atoms, 4×4×4 k-mesh, 1 k-point for the optics, 18 empty bands): 28 s on 4 vCPUs (AMD EPYC).", "Together these used 11 vCPU-minutes."]}}